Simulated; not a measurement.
{"formula": "Li2IrO3", "space_group": "C2/m", "property": "the optical frequencies, with the atoms that move in each", "method": {"name": "lattice dynamics at Γ, starting from the crystal as relaxed in optB86b-vdW", "program": "VASP 6.6.1", "run_in": "optB86b-vdW", "as_run": ["VASP calculated the vibrations at Γ from displacements in optB86b-vdW, for the relaxed crystal, in its magnetic order."], "in_general": "The harmonic frequencies at the zone centre of the primitive cell are calculated in the ground state's own method and magnetic order, for a metal or an insulator. They leave out the longitudinal shift, anharmonicity and the rest of the zone, so they can't show that a crystal is stable. Against 15 or more crystals' measurements, r²SCAN's and HSE06's highest frequency was typically 2 or 3% off, more if soft. Our DFT code gives the force constants, or VASP the forces on displaced atoms, from which our own scripts take them. The scripts impose the crystal's symmetry and the acoustic sum rule, and find the modes.", "caveats": ["The ground state's runs didn't search the filling of the open d or f shell, so a state of lower energy, perhaps with a gap, may have been missed."]}, "notes": ["VASP calculated the vibrations at Γ from displacements in optB86b-vdW, for the relaxed crystal, in its magnetic order."], "caution": "Some of these results are doubtful; see the notes after them.", "structure": {"cell": {"a": 5.046, "b": 8.943, "c": 5.113, "beta": 109}, "sites": [["Li", "2a", 0, 0, 0], ["Li", "2d", 0, 0.5, 0.5], ["Li", "4g", 0, 0.3403, 0], ["Ir", "4h", 0, 0.1689, 0.5], ["O", "4i", 0.2321, 0, 0.7323], ["O", "8j", 0.2494, 0.1699, 0.2589]], "relaxed_in": "optB86b-vdW", "starting_structure": "a calculated one from the Open Quantum Materials Database"}, "values": {"lowest_optical_vibration_at_Γ_in_cm⁻¹": -51, "highest_vibration_at_Γ_without_the_longitudinal_shift_in_cm⁻¹": 596}, "notes_on_the_results": {"notes": ["Optical vibrations at Γ in cm⁻¹, each with the element that has the largest share of its kinetic energy: 51i (79% Ir), 158 (80% Ir), 159 (92% Ir), 201 (95% Li), 208 (92% Li), 234 (69% Li), 276 (96% O), 282 (71% O), 295 (96% Li), 297 (85% O), 314 (95% Li), 320 (87% O), 320 (78% Li), 323 (91% Li), 333 (71% O), 335 (96% Li), 340 (74% Li), 379 (87% Li), 386 (95% O), 390 (82% Li), 425 (84% Li), 448 (90% O), 480 (79% O), 490 (88% O), 494 (74% O), 499 (79% O), 500 (91% O), 518 (94% O), 529 (100% O), 530 (100% O), 532 (60% O), 537 (98% O), 596 (100% O).", "An imaginary frequency means that in optB86b-vdW the crystal would distort along that vibration. Moving the atoms along the vibration at 51i cm⁻¹ would lower the space group to P-1.", "By site, the lowest vibration's kinetic energy is 79% Ir and 15% O2.", "With an imaginary vibration, no element's frequency in step with its copies is given, nor the root mean square of all."], "on_the_method": {"caveats": ["An imaginary frequency means that in optB86b-vdW the crystal would distort along that vibration."]}}, "run_times": {"this_calculation": ["VASP, optB86b-vdW forces in one displaced cell for Γ phonons, 20 runs (12 atoms, 864 k-points, spin-polarised): 9.2 to 35 min each on 16 vCPUs, summing to 6.5 h."]}}